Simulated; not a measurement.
{"formula": "YMgScSe4", "space_group": "Imma", "property": "orbital make-up of the electronic states", "method": {"name": "r²SCAN+rVV10, with Löwdin's projections of the states", "program": "our DFT code", "known_error": "In our tests on 61 crystals, our DFT code and VASP agreed within 0.05 eV on a centre and 1 point on a share nine times in ten, but another choice of orbitals often changes a share by 10 to 60% of itself, and typically moves a centre by 0.1 eV, or by 0.3 for an early metal's d and 0.7 for a metal's p."}, "notes": ["Our DFT code projects the states on free atoms' orbitals, made orthogonal by Löwdin's method, and our own script averages over energy, so counts and shares are approximate.", "A shell's centre is the mean energy of the middle 80% of its filled states, over all its element's atoms, and its marks are the means around their 10% and 90% points. Its count includes its share of the bonds, so a formally empty shell has one too.", "Energies are from the valence-band top, and states are counted down to −17 eV. A shell may have gaps between its marks, so its centre is a mean and needn't be a level. Weight in a distant band can pull a mark far out, and the centre too.", "The shares of the highest filled and the lowest empty state are means over any states that are degenerate with them. Those within 0.3 eV can differ, since a flatter band nearby can outweigh that state.", "The rest of the states lies in shells that aren't named, such as most elements' outer s, or in no orbital, as between the atoms. Most metals' empty p shells aren't projected on, so their neighbours' counts and shares take in part of that weight.", "The d shells of Y and Sc are wide enough to take in part of the neighbours' states, so their weight in the filled states can be too high.", "These states are calculated without spin–orbit coupling, which would split Se 4p.", "The remaining notes are on the crystal's structure and ground state.", "The gap in r²SCAN+rVV10 is typically 20 to 30% too narrow, by our tests."], "structure": {"cell": {"a": 7.972, "b": 8.092, "c": 11.37}, "sites": [["Y", "4a", 0, 0, 0], ["Mg", "4e", 0, 0.25, 0.6267], ["Sc", "4c", 0.25, 0.25, 0.25], ["Se", "8h", 0, 0.0191, 0.2497], ["Se", "8i", 0.2468, 0.25, 0.0117]], "relaxed_in": "r²SCAN+rVV10", "starting_structure": "a calculated one from the Alexandria database"}, "values": {"filled_shells": {"Y 4d": {"electrons_per_atom": 1.8, "centre_eV": null, "lower_mark_eV": null, "upper_mark_eV": -1.1}, "Sc 3d": {"electrons_per_atom": 1.6, "centre_eV": null, "lower_mark_eV": null, "upper_mark_eV": -1.2}, "Se 4p": {"electrons_per_atom": 4.9, "centre_eV": -1.93, "lower_mark_eV": -3.4, "upper_mark_eV": -0.7}}, "shares_within_0.3_eV_of_the_valence_band_top_percent": {"Se 4p": 95, "Y 4d": 2, "Sc 3d": 2, "the rest": 2}, "shares_within_0.3_eV_of_the_conduction_band_bottom_percent": {"Sc 3d": 52, "Y 4d": 21, "Se 4p": 5, "the rest": 22}, "shares_of_the_highest_filled_state_percent": {"Se 4p": 99, "the rest": 1}, "shares_of_the_lowest_empty_state_percent": {"Sc 3d": 48, "Y 4d": 24, "Se 4p": 2, "the rest": 27}}, "ground_state": {"method": "r²SCAN+rVV10", "program": "our DFT code", "energy_above_hull_meV_per_atom": 13, "magnetic_order": "none"}, "notes_on_the_results": {"notes": ["Part of Y 4d lies far down, among the s bands, which pull its lower mark down to −11.4 eV, and can pull its centre too, which comes out at −3.04 eV, so neither is given as a value.", "Part of Sc 3d lies far down, among the s bands, which pull its lower mark down to −7.9 eV, and can pull its centre too, which comes out at −2.15 eV, so neither is given as a value."]}, "run_times": {"this_property": ["Our DFT code, r²SCAN+rVV10 single point with density of states (14 atoms, 5×5×5 k-mesh, 10×10×10 k-mesh for the density of states): 46 s on 16 vCPUs (AMD EPYC)."]}}